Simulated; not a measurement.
{"formula": "SrIrSn2", "space_group": "P2_1/m", "property": "Mössbauer parameters", "of": {"nucleus": "193Ir"}, "method": {"name": "r²SCAN", "program": "dft", "known_error": "These runs use's own PAW data, which differ from the ground state's."}, "notes": ["Spin–orbit coupling is left out, which can move the gradients at and beside Ir and Sn. In our tests it moved some heavy elements' by next to nothing, and Bi's in Bi₂Se₃ by over half.", "Where the asymmetry is near 1, the signs and Vzz's axis say little."], "values": {"sites": {"Ir": {"isomer_shift_mm_per_s": 0.14, "quadrupole_splitting_mm_per_s": 0.71, "Vzz_1e21_V_per_m2": 4.13, "asymmetry": 0.85, "Vzz_axis": "along b"}}}, "structure": {"cell": {"a": 4.713, "b": 4.623, "c": 9.781, "beta": 103.5}, "sites": [["Sr", "2e", 0.1169, 0.25, 0.2213], ["Ir", "2e", 0.3178, 0.25, 0.6388], ["Sn", "2e", 0.4412, 0.25, 0.9096], ["Sn", "2e", 0.7512, 0.25, 0.5016]], "relaxed_in": "r²SCAN", "starting_structure": "a calculated one from the Alexandria database"}, "ground_state": {"method": "r²SCAN", "program": "dft", "energy_above_hull_meV_per_atom": 0, "magnetic_order": "none"}, "notes_on_the_results": {"notes": ["The parameters are for atoms at rest. Velocities are for the γ ray of 73 keV. The splitting has the sign of eQVzz, for the ground level's tabulated quadrupole moment Q of +751 mb (Stone, IAEA, INDC(NDS)-0833, 2021).", "By Löwdin's projections in the DFT code, Ir's d orbitals hold 8.26 electrons, and dxy + dx²−y² − (dxz + dyz)/2 − dz² is −0.01, with z along the axis of Vzz. These counts move charge from anions to cations, so they compare only between sites with like neighbours, and to about 0.03 electron. A positive imbalance makes Vzz more positive, but uneven p orbitals, which aren't counted, often outweigh it.", "The isomer shift is against Ir metal, from the density at the nucleus by a straight line that is fitted to the measured shifts of 7 sites. So few sites make the known error itself unsure, and five of them are complex ions, which we calculated in salts of our own choice."]}, "run_times": {"this_property": ["r²SCAN single point with electric field gradients (8 atoms, 1,836 k-points): 76 s on 16 vCPUs (Intel Xeon).", "r²SCAN single point with electric field gradients on a coarser k-mesh as a check (8 atoms, 968 k-points): 2.6 min on 4 vCPUs (Intel Xeon).", "r²SCAN single point (8 atoms, 420 k-points): 17 s on 16 vCPUs (AMD EPYC).", "Together these used 35 vCPU-minutes."]}}